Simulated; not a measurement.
{"material": "amorphous Zn₇₅Sn₁₆Zr₉ oxide", "family": "amorphous oxide semiconductors", "design": {"base": "Zn", "second": "Sn", "second_percent": 16, "third": "Zr", "third_percent": 9, "fourth": null, "fourth_percent": 0}, "nominal_atomic_percent": {"O": 55.56, "Sn": 7.11, "Zn": 33.33, "Zr": 4.0}, "method": "One cell of this glass, which learned potentials quenched from the melt and DFT then relaxed. One cell's values scatter about the glass's. Springs kept the hot anions from pairing. So fast a quench leaves more disorder than a real glass has, and the composition may really crystallise or unmix. VASP then calculated the cells in r²SCAN+rVV10 at one k-point, without spin. A cell counts as relaxed if no force is over 0.15 eV/Å. A learned potential proposes how the ions follow a strain or a field, and directions in which it slides are pinned. That can leave one cell's modulus a fifth too high. The moduli are Voigt's averages, an upper bound. Neighbours are counted within 1.32 times the cation's usual distance to its three nearest anions, and their means are over the cations. The mean bond length averages each kind of bond's median. The formation energy is from the elements' crystals and molecules, whose runs had their own cutoff and k-meshes, with no correction. The electrons' responses are plain r²SCAN's. ε∞ is from our DFT code, by perturbation theory on a 3×3×3 mesh, with the cells as VASP had relaxed them. The ions' part of κ is VASP's, with Born charges from a finite field at one k-point. The spectrum is VASP's, of independent electrons on a 3×3×3 mesh, with the empty bands raised by HSE06's shift. Tauc's line is fitted where α is 30,000 to 200,000 per cm, and no gap is given where it ends well below the cells' lowest transitions. The index is at 633 nm, from our DFT code's ε∞, with that spectrum's dispersion.", "check_against_measurements": {"summary": "Against measurements on dense films and bulk glasses of oxides and oxynitrides, this method's mean error, and its root-mean-square error in a change, were: density 1% low and 5% (45 cases); Young's modulus 18% low and 21% (29 cases); index 1% high and 3% (34 cases); dielectric constant κ 3% low and 37% (76 cases); Tauc gap 13% low and 23% (31 cases, and 1 with no value). Over amorphous materials of all sorts, they were 1% high and 2% for 50 bond lengths, and 1% high and 13% for 53 coordination numbers. No formation energy or thermal conductivity was compared. Those cases had ε∞ from VASP's finite field at one k-point, so the index and κ with our DFT code's ε∞ haven't been compared with measurements.", "properties": {"density": {"bar": "met", "least_change_taken_as_resolved": "12%"}, "Young's modulus": {"bar": "missed, with an error in a change of 21% (23% among films), against a bar of 11% and 64% for predicting no change", "least_change_taken_as_resolved": "26%"}, "refractive index": {"bar": "missed, with an error in a change of 4.1% among films, against a bar of 3.5% and 19% for predicting no change", "least_change_taken_as_resolved": "7%"}, "dielectric constant κ": {"bar": "missed, with an error in a change of 37% (45% among films), against a bar of 15% and 90% for predicting no change", "least_change_taken_as_resolved": "57%"}, "mean bond length": {"bar": "missed, with an error in a change of 2.7% among films, against a bar of 2% and 22% for predicting no change", "least_change_taken_as_resolved": "4%"}, "mean coordination number": {"bar": "missed, with an error in a change of 13% (15% among films), against a bar of 10% and 69% for predicting no change", "least_change_taken_as_resolved": "17%"}}}, "atoms_in_the_cell": {"O": 55, "Sn": 7, "Zn": 33, "Zr": 4}, "density_g_per_cm3": 6.099, "youngs_modulus_gpa": 117.433, "mean_coordination": 4.818, "mean_bond_length_angstrom": 2.028, "formation_energy_ev_per_atom": -1.867, "static_dielectric_constant": 15.868, "refractive_index": 2.141, "bulk_modulus_gpa": 125.664, "shear_modulus_gpa": 43.68, "electronic_dielectric_constant": 4.384, "hse06_gap_between_levels_at_gamma_ev": 2.857, "failures": [], "structure_from_the_learned_potential": {"cubic_cell_side_angstrom": 10.534, "positions_angstrom": {"O": [[5.5, 2.157, 6.667], [7.85, 9.713, 6.18], [3.251, 4.071, 6.73], [1.077, 5.981, 3.927], [6.988, 5.078, 1.017], [7.088, 6.984, 5.873], [7.326, 9.916, 3.561], [3.659, 9.424, 10.441], [9.365, 7.016, 7.017], [2.96, 1.012, 5.884], [10.276, 5.408, 1.1], [3.595, 9.106, 7.647], [1.376, 4.446, 9.068], [2.003, 2.19, 0.638], [5.422, 5.719, 7.653], [2.775, 3.782, 3.948], [3.483, 6.993, 9.457], [4.281, 6.569, 2.038], [8.34, 5.207, 3.84], [6.636, 7.416, 3.326], [1.134, 10.15, 10.134], [4.56, 1.731, 3.707], [8.935, 7.819, 0.944], [0.089, 4.411, 6.418], [1.544, 8.295, 1.887], [4.947, 3.957, 2.07], [6.906, 7.609, 9.064], [7.571, 4.331, 6.969], [5.65, 4.551, 4.574], [5.216, 10.262, 5.46], [0.608, 7.225, 9.405], [0.846, 1.681, 7.751], [4.672, 4.196, 9.733], [4.581, 9.656, 2.747], [9.86, 0.26, 2.193], [3.576, 1.577, 8.69], [10.397, 1.048, 5.144], [6.864, 2.593, 9.317], [5.819, 10.298, 8.573], [8.925, 5.324, 9.033], [2.182, 0.851, 2.861], [1.96, 6.51, 6.983], [0.798, 9.251, 7.471], [2.089, 9.166, 4.788], [9.804, 2.566, 10.135], [9.634, 8.356, 4.107], [6.809, 9.93, 0.852], [8.916, 10.089, 9.015], [2.423, 4.601, 1.298], [4.547, 7.611, 5.17], [10.514, 3.11, 2.345], [7.34, 2.292, 1.613], [8.548, 1.815, 7.333], [7.362, 2.049, 4.333], [4.842, 1.61, 1.05]], "Sn": [[0.77, 3.783, 0.38], [3.477, 10.515, 4.199], [5.986, 3.3, 0.424], [4.421, 0.491, 7.263], [7.479, 6.21, 7.733], [6.354, 8.66, 5.041], [0.243, 5.802, 7.956]], "Zn": [[8.871, 6.76, 4.961], [0.327, 7.26, 0.791], [10.107, 4.9, 3.058], [5.255, 0.085, 10.437], [0.439, 1.622, 3.449], [10.4, 0.836, 9.17], [8.528, 5.939, 0.353], [1.08, 10.217, 1.563], [5.217, 5.954, 5.775], [7.186, 1.207, 6.056], [2.893, 7.998, 6.118], [10.137, 2.543, 6.494], [5.032, 8.172, 8.869], [9.167, 1.904, 1.347], [2.302, 2.911, 7.996], [8.872, 9.082, 2.39], [7.973, 8.867, 10.142], [7.465, 0.79, 8.645], [9.372, 8.992, 7.428], [5.638, 3.652, 7.954], [7.53, 3.86, 5.084], [3.828, 5.586, 0.278], [1.234, 0.236, 6.394], [2.733, 5.613, 2.955], [4.275, 3.087, 5.255], [0.978, 7.937, 3.798], [2.763, 0.774, 10.172], [1.795, 4.818, 5.502], [8.554, 3.375, 8.611], [3.445, 5.556, 8.077], [3.507, 8.375, 1.594], [9.142, 10.181, 4.77], [6.155, 8.67, 2.054]], "Zr": [[3.262, 2.731, 2.224], [2.014, 8.623, 9.007], [6.156, 5.506, 2.835], [6.329, 1.094, 2.859]]}}, "structure_relaxed_by_dft": {"cubic_cell_side_angstrom": 10.485, "positions_angstrom": {"O": [[5.522, 1.999, 6.597], [7.786, 9.632, 6.179], [3.522, 4.063, 6.832], [1.136, 5.995, 3.872], [7.104, 4.951, 1.052], [7.058, 6.914, 5.786], [7.295, 9.835, 3.611], [3.578, 9.494, 10.377], [9.295, 6.972, 6.988], [2.956, 1.063, 5.845], [10.195, 5.399, 1.085], [3.494, 9.055, 7.575], [1.418, 4.452, 9.005], [2.059, 2.29, 0.609], [5.262, 6.376, 7.626], [2.818, 3.837, 3.996], [3.384, 7.041, 9.49], [4.37, 6.725, 1.915], [8.352, 5.055, 3.918], [6.765, 7.318, 3.202], [1.092, 10.171, 10.094], [4.554, 1.713, 3.665], [8.951, 7.806, 0.948], [0.108, 4.391, 6.351], [1.484, 8.301, 1.897], [4.968, 4.011, 2.069], [7.006, 7.463, 9.278], [7.134, 4.357, 7.064], [5.645, 4.468, 4.595], [5.111, 10.071, 5.432], [0.579, 7.203, 9.336], [0.889, 1.686, 7.712], [4.798, 4.326, 9.639], [4.588, 9.621, 2.737], [9.737, 0.245, 2.248], [3.656, 1.605, 8.644], [10.346, 1.02, 5.142], [6.774, 2.474, 9.283], [5.787, 10.108, 8.517], [8.892, 5.243, 8.919], [2.166, 0.882, 2.813], [1.965, 6.4, 6.87], [0.75, 9.193, 7.43], [2.062, 9.162, 4.793], [9.765, 2.594, 10.107], [9.572, 8.283, 4.116], [6.677, 9.751, 0.953], [8.869, 10.094, 8.968], [2.455, 4.668, 1.333], [4.467, 7.433, 4.915], [0.031, 3.111, 2.348], [7.287, 2.184, 1.577], [8.464, 1.912, 7.243], [7.334, 1.983, 4.277], [4.793, 1.629, 1.024]], "Sn": [[0.783, 3.83, 0.38], [3.444, 10.483, 4.159], [5.983, 3.286, 0.435], [4.388, 0.413, 7.217], [7.38, 6.251, 7.718], [6.279, 8.531, 4.902], [0.237, 5.771, 7.902]], "Zn": [[8.873, 6.689, 4.98], [0.355, 7.209, 0.787], [10.125, 4.902, 3.048], [5.254, 0.081, 10.37], [0.423, 1.609, 3.454], [10.339, 0.902, 9.131], [8.446, 6.02, 0.232], [0.978, 10.202, 1.551], [5.13, 5.848, 5.791], [7.169, 1.068, 5.962], [2.931, 7.91, 6.034], [10.117, 2.524, 6.457], [5.064, 8.055, 8.73], [9.138, 1.928, 1.379], [2.335, 2.919, 7.946], [8.679, 8.956, 2.429], [7.987, 8.922, 10.168], [7.4, 0.758, 8.526], [9.298, 8.963, 7.376], [5.44, 3.449, 7.938], [7.444, 3.702, 5.229], [3.878, 5.636, 0.298], [1.25, 0.2, 6.351], [2.868, 5.708, 2.965], [4.292, 3.01, 5.228], [0.957, 7.938, 3.802], [2.756, 0.84, 10.127], [1.829, 4.84, 5.455], [8.428, 3.352, 8.61], [3.439, 5.604, 8.113], [3.371, 8.465, 1.537], [9.085, 10.124, 4.726], [5.834, 8.276, 1.845]], "Zr": [[3.266, 2.783, 2.228], [1.979, 8.632, 8.985], [6.413, 5.357, 2.922], [6.28, 0.964, 2.793]]}}, "run_times": ["r²SCAN response to a field in our DFT code, 4 runs (99 atoms): 26 to 30 s each on one H100."]}